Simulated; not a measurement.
{"formula": "Sr3Ga4O9", "space_group": "P-1", "property": "point defect", "of": {"defect": "Li on Sr's site", "site": ["Sr", "2i", 0.0587, 0.0521, 0.1889]}, "method": {"name": "DD-RSH-CAM supercell at one k-point, with the atoms relaxed from where r²SCAN left them after a search in PBEsol, and corrected for its size, with r²SCAN's changes of energy in a larger supercell of 256 atoms", "program": "VASP 6.6.1, with our DFT code for the band gap and the permittivities, and pydefect 0.10.1 for the correction", "known_error": "Four deep acceptors' levels were 0.4 to 1.2 eV deeper than measured; those tests had no larger supercell and no relaxation in the hybrid."}, "notes": ["This Li has no valence electron left to give once the defect's charge is −1, so at +1 the further holes are on the host's atoms. Only the nearest neighbours are listed, so longer bonds may be left out. An element's sites are numbered in the order in which the structure lists them.", "The remaining notes are on the crystal's structure and ground state.", "The gap in r²SCAN is typically 20 to 30% too narrow, by our tests."], "caution": "Some of these results are doubtful; see the notes after them.", "values": {"host_band_gap_eV": 6.76, "stable_charges": [1, 0, -1], "transition_levels": [{"charges": "+1/0", "above_valence_band_eV": 1.87, "below_conduction_band_eV": 4.88}, {"charges": "0/-1", "above_valence_band_eV": 3.02, "below_conduction_band_eV": 3.73}], "capture_of_a_carrier": {"charge_before": 0, "captures": "electron", "zero_phonon_line_eV": 3.73, "relaxation_energy_eV": 1.31, "mean_phonon_energy_meV": 53, "huang_rhys_factor": 24.5, "classical_barrier_to_nonradiative_capture_eV": 1.12, "emission_peak_if_radiative_eV": 2.42, "emission_width_at_300_K_eV": 0.71}}, "structure": {"cell": {"a": 6.752, "b": 8.037, "c": 9.721, "alpha": 85.1, "beta": 72.56, "gamma": 74.36}, "sites": [["Sr", "2i", 0.0587, 0.0521, 0.1889], ["Sr", "2i", 0.1855, 0.5684, 0.177], ["Sr", "2i", 0.3132, 0.2148, 0.4605], ["Ga", "2i", 0.2511, 0.7496, 0.4434], ["Ga", "2i", 0.3355, 0.5515, 0.7336], ["Ga", "2i", 0.3906, 0.1709, 0.8006], ["Ga", "2i", 0.4388, 0.8055, 0.919], ["O", "2i", 0.0195, 0.8168, 0.3761], ["O", "2i", 0.206, 0.3734, 0.7632], ["O", "2i", 0.2171, 0.7409, 0.6383], ["O", "2i", 0.2425, 0.0155, 0.8984], ["O", "2i", 0.292, 0.2423, 0.2027], ["O", "2i", 0.3016, 0.6359, 0.9123], ["O", "2i", 0.377, 0.5223, 0.371], ["O", "2i", 0.4104, 0.801, 0.1143], ["O", "2i", 0.4368, 0.8973, 0.3849]], "relaxed_in": "r²SCAN", "starting_structure": "a calculated one from the Materials Project"}, "ground_state": {"method": "r²SCAN", "program": "our DFT code", "energy_above_hull_meV_per_atom": 0, "magnetic_order": "none"}, "notes_on_the_results": {"notes": ["Charges from +1 to −1 were calculated, in a supercell of 96 atoms whose images lie 11.8 Å apart. There, at one mean-value k-point, away from Γ, VASP relaxed 82 defect structures with PBEsol, and then, with r²SCAN, the best at each charge that the defect held. A relaxation stops, often at its first step in the second functional, once it is predicted to gain under 4 meV more in the first or 8 meV in the second, and that gain is counted. One that runs out of steps may have up to 50 meV left. The size correction (after Kumagai and Oba) uses a static permittivity of 8.3 to 10.1 by axis. Each of three sites of Sr had its own search through the charges. The numbers here are for the site Sr1, on which the defect costs least in r²SCAN, to within 0.05 eV, at a charge of 0.", "VASP then relaxed the perfect cell and four of the defect's structures in DD-RSH-CAM, on the same lattice. The perfect cell's atoms moved by up to 0.08 Å, which gained 0.55 eV, and the defect's structures were given the same moves beforehand. The valence-band top is the perfect cell's highest level, moved by r²SCAN's step from its k-point to the true top. The gap of 6.76 eV is DD-RSH-CAM's by our DFT code on r²SCAN's structure, plus the 0.16 eV by which relaxing widened it at the cell's k-point. DD-RSH-CAM's share of exact exchange falls from 100% at short range to 32% at long range, which is the inverse of the crystal's electronic permittivity, and is half way between at 0.4 Å.", "With r²SCAN, VASP also relaxed the states that are stable or nearly so in a larger supercell, of 256 atoms whose images lie 15.7 Å apart, and corrected them likewise. That changed their energies by +0.14 eV at +1, −0.01 eV at 0 and 0.00 eV at −1. DD-RSH-CAM wasn't run in that cell, and its energies at those charges are given the same changes.", "As the Fermi level rises through the gap, the defect's charge goes from +1 to 0, then −1. (+1/0) lies 1.87 eV above the valence-band top and 4.88 eV below the conduction-band bottom. (0/−1) lies 3.02 eV above the valence-band top and 3.73 eV below the conduction-band bottom.", "Counting from the valence-band top, the study from r²SCAN's energies, in HSE06's gap of 4.6 eV, has (+1/0) unsettled at 0.02 eV; (0/−1) at 1.74 eV. That puts (0/−1) 2.90 eV below HSE06's conduction-band bottom. That study's energy at a charge of 0 isn't plain r²SCAN's, whose self-interaction tends to spread a carrier. The trapped hole's energy is taken from its orbital, as calculated in the same structure without that carrier.", "At a charge of −1, it has 3 O at 2.00 to 2.42 Å, where Sr had 6 O at 2.46 to 2.82 Å (of which 3 O are now 2.93 to 3.78 Å away), and lies 0.8 Å off the site. At a charge of 0, with one unpaired electron and 89% of the atoms' spin on one O, it has 3 O at 1.95 to 2.08 Å, where Sr had 6 O at 2.46 to 2.82 Å (of which 3 O are now 3.40 to 3.92 Å away), and lies 1.1 Å off the site. At a charge of +1, it has 4 O at 1.93 to 2.50 Å, where Sr had 6 O at 2.46 to 2.82 Å (of which 2 O are now 3.02 to 4.04 Å away), and lies 0.9 Å off the site, and one O atom has moved 1.6 Å off its site, and two O have formed a bond of 1.45 Å.", "The defect's own relaxation in DD-RSH-CAM gained 0.31 eV at +1, 0.10 eV at 0 and 0.05 eV at −1. With self-interaction taken out, the study in r²SCAN traps a hole 1.74 eV from the valence-band top, at a charge of 0. Methods can differ by half an eV or more on such a carrier, even on one structure.", "At a charge of 0 the defect can capture an electron from the conduction-band bottom, which frees 3.73 eV. The atoms then move, by 5.6 amu^½ Å in mass-weighted distance, and give 1.31 eV to phonons, so the emission peaks at 2.42 eV. Of that relaxation, 0.37 eV is the correction for the cell's size, mostly for the ions' polarisation beyond it. The motion and its forces are only those within the cell. By the forces that set off that motion, the phonons' mean energy is 53 meV, and so the Huang–Rhys factor is 25. That makes the band 0.62 eV wide at half its height in the cold, and 0.71 eV at 300 K. The two states' parabolas cross 1.1 eV up, which is the classical barrier to capture without light. Any error in DD-RSH-CAM's gap passes into these energies. Stiff modes rule the phonons' mean energy, so the Huang–Rhys factor is a lower bound. This hybrid's light wasn't checked against measurement.", "At a charge of +1 at least one starting structure didn't settle, or rearranged the whole cell, and is left out.", "The levels on the other sites are only for information, and are from r²SCAN's energies in the first supercell, counted from HSE06's valence-band top. On Sr3 it costs 0.36 eV less in mid-gap, and has (+1/−1) at 1.34 eV. On Sr2 it costs 0.04 eV less in mid-gap, and has (+1/−1) at 1.41 eV.", "In the study in r²SCAN, the last hole at a charge of +1 is bound hardly more deeply, if at all, than one that traps itself in the perfect crystal, which gains 1.07 eV with its self-interaction avoided. So it may belong or pass to the host, and that charge may not be stable. In our tests on nine oxides of Zn, Cd or main-group metals, DD-RSH-CAM's gap was always wider than the measured one, by 0.7 eV on average. So this gap may be too wide, and levels may lie nearer one edge or both than is given."]}, "run_times": {"this_property": ["Our DFT code, r²SCAN DFPT permittivity and Born charges with their ground state (32 atoms, 24 k-points, further k-points of its own for the field's response): 49 s on 16 vCPUs (AMD EPYC).", "Our DFT code, RPA@r²SCAN dielectric matrix at one q-point with its ground state (32 atoms, 2 k-points, 2,022 empty bands, 150 eV screening cutoff): 63 s on 16 vCPUs (AMD EPYC).", "Our DFT code, DD-RSH-CAM single point (32 atoms, 12 k-points): 4.8 min on 16 vCPUs (Intel Xeon).", "Our DFT code, DD-RSH-CAM's screened stand-in single point with band energies (32 atoms, 12 k-points, bands at 7 k-points): 6.5 min on 16 vCPUs (AMD EPYC).", "Our DFT code, r²SCAN single point (32 atoms, 24 k-points): 13 s on 4 vCPUs (Intel Xeon 6975P-C).", "Our DFT code, HSE06 single point with band energies (32 atoms, 12 k-points, bands at 7 k-points): 5.2 min on 16 vCPUs (AMD EPYC).", "Our DFT code, r²SCAN single point with band energies (32 atoms, 60 k-points, bands at 4 k-points): 36 s on 4 vCPUs (AMD EPYC 9R45).", "Our DFT code, r²SCAN DFPT Γ-point phonons, permittivity and Born charges with their ground state (32 atoms, 24 k-points, further k-points of its own for the field's response): 2.4 min on 16 vCPUs (AMD EPYC).", "pydefect, finite-size charge corrections, 95 runs: 2 to 4 s each on 4 vCPUs, summing to 3.9 min.", "Its runs, timed or not, include those on the perfect crystal, and the semilocal search for the defect's structures."]}}